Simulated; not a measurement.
{"material": "amorphous SiO₂/largely crystalline HfO₂ with an oxide layer of 75% V and 25% Ta", "family": "dipole layers between amorphous silica and largely crystalline hafnia", "design": {"dopant": "Ta", "codopant": "V", "share": 75}, "added_cations_1e14_per_cm2": {"Ta": 1.81, "V": 5.44}, "method": "Learned potentials made this structure. NEP89 quenched the two films, and PET-MAD relaxed them, and then, with every mass set to 25 u, melted the middle of the stack at 5000 K, held it at 3200 K for 4.5 ps, cooled it to 1400 K in 9 ps and then to 100 K, and relaxed it. r²SCAN at 500 eV (PAW, Γ point, dipole correction) then relaxed it for up to 12 steps, towards 0.12 eV/Å. Atoms tagged 0 stayed where the potentials put them, and those tagged 2 moved as one body. The undoped stacks' and crystalline oxides' values were calculated beforehand in the DFT code, with the same PAW files. A threshold shift is the vacuum step of a blank, which is the same stack with a layer of HfO₂, less this stack's.", "check_against_measurements": "This method missed its check: for six elements, differences between mean shifts were 0.32 V off, where 0.25 was allowed and predicting no change gives 0.44. That supports a large change's direction, and not its size. The other quantities are unchecked. No measured shift was compared for V.", "limits": "There is no silicon channel, gate metal or fixed charge, and the layer was put at the interface by hand. The potentials have no explicit long-range electrostatics. PET-MAD's energies favour large dipoles more than r²SCAN's do, so it probably exaggerates differences between layers. The slab's free faces can set its gap. The melt's height is fixed by an assumed volume for each oxide, which the added thickness mostly repeats.", "note": "This is one small glass. Its step scatters from glass to glass by 0.6 to 1.2 V, depending on the layer, so only the mean of many is a prediction. A state's shares are as the DFT code divides it among the atoms, and another division would give other shares.", "zero_of_the_shifts": "The blank only adds HfO₂ to HfO₂, which should shift nothing, yet its vacuum step lies 0.26 ± 0.05 V from that of the stack with no layer, for an unknown cause. So the zero of these shifts is unsure by about that much, and those from the blank were mostly more negative than the measured ones.", "threshold_shift_of_all_cells_V": {"mean": -0.383, "standard_error": 0.068, "cells": 124, "mean_from_the_stack_with_no_layer": -0.123}, "r2SCAN": {"vacuum_step_hafnia_less_silica_eV": -1.953, "slab_gap_eV": 1.588, "highest_filled_state_shares": {"O": 0.97, "Si": 0.03, "Hf": 0.0, "Ta": 0.0, "V": 0.0}, "lowest_empty_state_shares": {"O": 0.25, "Si": 0.0, "Hf": 0.02, "Ta": 0.02, "V": 0.71}, "threshold_shift_V": 0.985, "largest_force_left_eV_per_angstrom": 0.107, "dopants": {"Ta": {"effective_coordination_number": 4.36, "oxygen_bond_angstrom": 1.879, "share_of_its_oxygens_on_Si": 0.22, "share_of_its_oxygens_on_Hf": 0.56}, "V": {"effective_coordination_number": 3.77, "oxygen_bond_angstrom": 1.719, "share_of_its_oxygens_on_Si": 0.21, "share_of_its_oxygens_on_Hf": 0.58}}, "Si_O_Si_bridges": 43, "oxygens_on_one_Si": 10, "O_O_bonds": 0}, "structure_from_the_learned_potentials": {"cell_angstrom": [10.5, 10.5, 30.0], "elements": "O O O Si O O Si O O Si Si Si O O Si Si O Si O Si O Si Si Si O O Si O Si O O O Si Si O O Si O O Si O O Si O O O O O O O O O O Si O Si Si O O Si O O O O O O O O Si O O O O Hf Hf O O O O O O O O Hf Hf O O Hf O O O Hf O O O O Hf Hf O O O O Hf O Hf O O O Hf O Hf Hf O O O O O Hf Hf Hf O O O Hf Hf O O Hf O Hf O O O Hf O Hf O O O O Hf O Hf O O Ta O O V V O O O O O V V O O O O O O O O O V O O Ta V O", "tags": "0110111100111100010000100000110111010111101111010000110011100111100010102121122122212112121111111122221112222122121112211221221112222211211222111111111111111111111111111111", "positions_angstrom": [[9.99, 1.163, 5.379], [5.95, 1.691, 10.704], [4.374, 5.5, 12.631], [6.334, 0.602, 7.169], [10.074, 8.518, 9.332], [7.284, 6.34, 9.76], [6.76, 0.043, 14.479], [10.139, 9.767, 11.649], [8.33, 4.993, 7.871], [7.31, 4.896, 9.135], [9.125, 0.483, 11.18], [4.942, 8.37, 10.051], [1.762, 3.215, 13.119], [7.845, 3.869, 10.323], [10.016, 8.405, 7.759], [2.273, 7.023, 6.989], [2.165, 5.665, 6.091], [7.379, 6.971, 11.24], [5.89, 4.426, 8.455], [10.462, 2.546, 6.168], [2.137, 4.033, 8.16], [7.879, 7.685, 5.945], [2.835, 2.14, 13.701], [8.198, 4.75, 6.254], [9.816, 9.944, 7.258], [5.176, 10.099, 6.617], [4.969, 8.501, 6.839], [7.59, 0.715, 6.15], [5.66, 1.947, 12.296], [6.163, 8.017, 11.067], [8.616, 7.689, 7.383], [4.122, 2.177, 12.725], [8.133, 3.37, 11.858], [10.21, 8.283, 10.905], [2.608, 6.528, 8.514], [6.626, 3.257, 12.563], [9.007, 10.452, 5.934], [2.312, 0.632, 14.044], [3.648, 7.597, 10.616], [6.398, 0.251, 10.073], [2.413, 1.787, 17.455], [3.49, 7.952, 6.394], [9.185, 4.971, 14.262], [8.904, 7.498, 11.47], [7.704, 10.267, 10.91], [0.161, 9.049, 14.554], [8.546, 9.016, 5.182], [9.071, 4.339, 12.766], [6.987, 0.029, 8.534], [0.841, 7.789, 7.038], [8.214, 6.169, 5.412], [1.482, 3.083, 5.807], [1.107, 7.427, 10.919], [2.384, 6.707, 10.153], [6.249, 7.796, 6.101], [5.566, 3.624, 7.056], [1.71, 3.929, 9.707], [7.056, 5.931, 12.42], [9.782, 1.069, 9.836], [2.477, 4.132, 6.575], [10.492, 2.224, 7.751], [6.122, 0.657, 13.14], [4.98, 9.981, 10.232], [1.762, 2.27, 9.917], [2.33, 5.126, 10.586], [5.664, 2.043, 7.369], [4.088, 3.887, 6.428], [4.992, 8.235, 8.428], [0.191, 2.264, 9.33], [6.736, 4.058, 6.008], [0.045, 3.86, 9.779], [9.41, 3.754, 5.824], [3.554, 0.366, 22.804], [6.819, 2.232, 19.428], [2.142, 5.622, 23.289], [4.633, 8.603, 20.883], [2.528, 5.609, 21.25], [8.763, 2.124, 24.769], [8.765, 9.12, 24.77], [3.167, 9.881, 18.685], [1.027, 0.373, 23.004], [6.278, 3.874, 23.004], [0.705, 9.124, 24.816], [3.531, 3.932, 20.582], [10.059, 0.372, 24.396], [10.22, 2.474, 17.808], [3.404, 7.737, 15.332], [2.143, 9.122, 23.29], [7.736, 2.046, 21.156], [8.764, 5.624, 24.771], [9.878, 8.339, 18.887], [9.183, 4.081, 20.82], [8.274, 0.436, 18.821], [2.548, 3.878, 18.76], [7.617, 5.599, 21.253], [6.26, 5.451, 17.452], [6.563, 5.523, 19.429], [9.38, 0.192, 20.766], [8.806, 7.367, 22.812], [3.513, 9.12, 24.762], [8.807, 0.368, 22.813], [0.704, 2.124, 24.817], [1.274, 9.027, 18.518], [0.582, 0.246, 19.352], [8.039, 8.885, 18.216], [6.279, 0.375, 23.004], [3.553, 3.87, 22.806], [1.025, 3.872, 23.001], [4.806, 7.372, 24.391], [10.212, 5.715, 20.607], [7.394, 9.124, 23.297], [2.141, 2.124, 23.289], [5.939, 9.046, 18.068], [5.952, 2.123, 24.818], [5.441, 3.664, 19.966], [9.119, 9.701, 16.624], [10.22, 2.347, 20.619], [4.806, 0.372, 24.39], [10.059, 3.872, 24.395], [6.495, 3.912, 16.292], [2.419, 2.357, 20.946], [1.028, 7.372, 23.003], [6.28, 7.374, 23.006], [1.135, 2.163, 19.164], [4.806, 3.872, 24.39], [5.953, 5.622, 24.818], [8.068, 4.412, 15.25], [5.453, 7.914, 16.13], [7.884, 9.247, 20.902], [7.393, 2.124, 23.296], [3.511, 2.121, 24.76], [3.513, 5.624, 24.761], [0.706, 5.622, 24.816], [10.058, 7.372, 24.395], [1.384, 7.418, 17.229], [9.228, 7.476, 20.748], [3.555, 7.368, 22.805], [10.419, 9.065, 21.292], [7.689, 7.172, 19.249], [8.804, 3.871, 22.813], [7.394, 5.623, 23.298], [5.953, 9.125, 24.817], [8.919, 1.295, 16.878], [7.602, 7.816, 16.424], [4.634, 6.096, 20.069], [4.805, 9.738, 19.406], [5.667, 9.719, 15.344], [5.786, 6.732, 14.625], [1.031, 10.478, 15.13], [2.797, 6.771, 16.547], [5.37, 4.104, 14.684], [1.47, 9.989, 16.664], [9.211, 6.621, 14.372], [1.945, 5.826, 13.721], [2.97, 2.926, 15.151], [3.099, 3.235, 17.047], [5.678, 5.385, 13.496], [7.951, 4.029, 19.254], [5.326, 0.936, 19.78], [7.607, 1.144, 15.264], [10.421, 1.184, 15.325], [2.535, 4.997, 16.212], [4.109, 7.037, 17.572], [7.253, 2.378, 17.426], [7.83, 9.325, 13.972], [4.714, 3.058, 17.236], [3.521, 7.123, 20.858], [0.073, 4.421, 14.927], [8.808, 1.865, 12.01], [8.935, 8.357, 15.074], [1.743, 4.455, 14.462], [2.298, 7.826, 19.979]]}, "structure_after_r2SCAN": {"cell_angstrom": [10.5, 10.5, 30.0], "elements": "O O O Si O O Si O O Si Si Si O O Si Si O Si O Si O Si Si Si O O Si O Si O O O Si Si O O Si O O Si O O Si O O O O O O O O O O Si O Si Si O O Si O O O O O O O O Si O O O O Hf Hf O O O O O O O O Hf Hf O O Hf O O O Hf O O O O Hf Hf O O O O Hf O Hf O O O Hf O Hf Hf O O O O O Hf Hf Hf O O O Hf Hf O O Hf O Hf O O O Hf O Hf O O O O Hf O Hf O O Ta O O V V O O O O O V V O O O O O O O O O V O O Ta V O", "tags": "0110111100111100010000100000110111010111101111010000110011100111100010102121122122212112121111111122221112222122121112211221221112222211211222111111111111111111111111111111", "positions_angstrom": [[9.99, 1.163, 5.379], [6.017, 1.701, 10.657], [4.438, 5.46, 12.566], [6.334, 0.602, 7.169], [10.085, 8.516, 9.329], [7.29, 6.348, 9.74], [6.816, 0.014, 14.394], [10.179, 9.757, 11.636], [8.33, 4.993, 7.871], [7.31, 4.896, 9.135], [9.165, 0.466, 11.157], [4.958, 8.367, 10.052], [1.817, 3.235, 13.003], [7.874, 3.87, 10.301], [10.016, 8.405, 7.759], [2.273, 7.023, 6.989], [2.165, 5.665, 6.091], [7.408, 6.976, 11.215], [5.89, 4.426, 8.455], [10.462, 2.546, 6.168], [2.137, 4.033, 8.16], [7.879, 7.685, 5.945], [2.892, 2.152, 13.572], [8.198, 4.75, 6.254], [9.816, 9.944, 7.258], [5.176, 10.099, 6.617], [4.969, 8.501, 6.839], [7.59, 0.715, 6.15], [5.727, 1.956, 12.24], [6.182, 8.01, 11.073], [8.616, 7.689, 7.383], [4.183, 2.208, 12.616], [8.202, 3.366, 11.819], [10.241, 8.273, 10.894], [2.608, 6.528, 8.514], [6.701, 3.249, 12.544], [9.007, 10.452, 5.934], [2.367, 0.637, 13.883], [3.669, 7.584, 10.614], [6.43, 0.239, 10.066], [2.486, 1.782, 17.315], [3.49, 7.952, 6.394], [9.273, 4.968, 14.195], [8.925, 7.504, 11.459], [7.741, 10.251, 10.896], [0.225, 9.071, 14.412], [8.546, 9.016, 5.182], [9.16, 4.337, 12.704], [6.987, 0.029, 8.534], [0.841, 7.789, 7.038], [8.214, 6.169, 5.412], [1.482, 3.083, 5.807], [1.123, 7.401, 10.907], [2.409, 6.69, 10.148], [6.249, 7.796, 6.101], [5.566, 3.624, 7.056], [1.736, 3.912, 9.708], [7.116, 5.903, 12.376], [9.829, 1.036, 9.815], [2.477, 4.132, 6.575], [10.492, 2.224, 7.751], [6.152, 0.651, 13.08], [5.01, 9.978, 10.252], [1.806, 2.25, 9.894], [2.372, 5.106, 10.583], [5.664, 2.043, 7.369], [4.088, 3.887, 6.428], [4.992, 8.235, 8.428], [0.232, 2.239, 9.321], [6.736, 4.058, 6.008], [0.075, 3.826, 9.806], [9.41, 3.754, 5.824], [3.648, 0.371, 22.67], [6.911, 2.231, 19.301], [2.236, 5.628, 23.155], [4.665, 8.639, 20.778], [2.631, 5.619, 21.115], [8.857, 2.129, 24.635], [8.859, 9.125, 24.636], [3.254, 9.896, 18.576], [1.121, 0.378, 22.87], [6.372, 3.879, 22.87], [0.799, 9.129, 24.682], [3.625, 3.941, 20.441], [10.152, 0.377, 24.262], [10.3, 2.474, 17.7], [3.493, 7.736, 15.191], [2.237, 9.127, 23.155], [7.832, 2.067, 21.027], [8.858, 5.629, 24.637], [9.983, 8.365, 18.775], [9.266, 4.077, 20.686], [8.362, 0.444, 18.701], [2.651, 3.886, 18.624], [7.711, 5.599, 21.127], [6.319, 5.481, 17.342], [6.665, 5.527, 19.311], [9.484, 0.19, 20.636], [8.9, 7.372, 22.678], [3.607, 9.125, 24.628], [8.9, 0.373, 22.679], [0.798, 2.128, 24.683], [1.371, 9.035, 18.348], [0.691, 0.242, 19.22], [8.126, 8.877, 18.109], [6.373, 0.38, 22.87], [3.647, 3.875, 22.672], [1.119, 3.878, 22.867], [4.9, 7.378, 24.257], [10.313, 5.702, 20.484], [7.488, 9.129, 23.163], [2.235, 2.129, 23.155], [6.017, 9.026, 17.991], [6.046, 2.128, 24.683], [5.54, 3.68, 19.843], [9.238, 9.686, 16.523], [10.326, 2.356, 20.49], [4.9, 0.377, 24.255], [10.152, 3.877, 24.261], [6.567, 3.924, 16.207], [2.524, 2.366, 20.81], [1.122, 7.377, 22.869], [6.373, 7.379, 22.872], [1.23, 2.157, 19.037], [4.9, 3.877, 24.256], [6.047, 5.627, 24.684], [8.134, 4.412, 15.158], [5.52, 7.889, 16.039], [7.977, 9.248, 20.754], [7.487, 2.129, 23.162], [3.605, 2.126, 24.626], [3.607, 5.629, 24.627], [0.8, 5.626, 24.682], [10.152, 7.377, 24.261], [1.426, 7.434, 17.042], [9.347, 7.467, 20.62], [3.649, 7.373, 22.67], [10.508, 9.071, 21.178], [7.82, 7.151, 19.123], [8.897, 3.876, 22.679], [7.488, 5.628, 23.164], [6.047, 9.13, 24.683], [9.013, 1.294, 16.764], [7.675, 7.835, 16.325], [4.743, 6.129, 19.935], [4.889, 9.765, 19.303], [5.728, 9.695, 15.27], [5.864, 6.691, 14.56], [1.109, 10.485, 14.98], [2.847, 6.774, 16.388], [5.42, 4.069, 14.623], [1.6, 10.002, 16.506], [9.302, 6.611, 14.303], [1.99, 5.858, 13.636], [3.049, 2.927, 15.021], [3.18, 3.226, 16.916], [5.746, 5.341, 13.432], [8.041, 4.034, 19.12], [5.41, 0.962, 19.695], [7.682, 1.101, 15.176], [10.508, 1.198, 15.205], [2.606, 4.985, 16.085], [4.13, 7.042, 17.451], [7.364, 2.399, 17.308], [7.882, 9.3, 13.878], [4.795, 3.032, 17.131], [3.604, 7.131, 20.716], [0.16, 4.414, 14.86], [8.861, 1.858, 11.976], [9.015, 8.36, 14.975], [1.815, 4.468, 14.35], [2.38, 7.814, 19.814]]}, "run_times": ["melt and quench of 2 cells with the learned potential PET-MAD, 64 runs (172 atoms): 4,335 to 5,712 s each on 4 vCPUs (AMD EPYC).", "r²SCAN relaxation, 128 runs (172 atoms): 114 to 1,247 s each on 16 vCPUs (AMD EPYC, Intel Xeon).", "HSE06 single point, 4 runs (172 atoms): 740 to 2,369 s each on 16 vCPUs (AMD EPYC, Intel Xeon)."]}